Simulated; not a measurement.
{"formula": "C17H15ClO3S", "space_group": "P-1", "property": "refractive index and optical absorption", "method": {"name": "r²SCAN+rVV10 by independent particles, moved to HSE06's gap, without excitons, local fields, phonons or spin–orbit coupling", "program": "dft", "known_error": "In our tests on three crystals of molecules or rare-gas atoms the refractive index was 6 to 9% too high, partly because their relaxed cells are denser than the measured ones."}, "notes": ["Local fields, which are strong in a molecule or a molecular ion, would lower the index most along its bonds, and can halve the birefringence, though they hardly changed a carbonate's.", "The onsets rest on HSE06's gap, which is too narrow in such crystals, and leave out excitons, which lower a real edge and so take back much of that error, or reverse it. In our two tests, that gap lay 0.3 and 0.4 eV above the measured edge of absorption.", "Coordinates of k are in the reciprocal axes of the conventional cell.", "The remaining notes are on the crystal's structure and ground state.", "In a crystal of molecules, the gap in r²SCAN+rVV10 was typically 35 to 45% narrower than by G₀W₀ in our tests."], "values": {"refractive_index_at_long_wavelengths": 1.81, "electronic_permittivity": 3.28, "refractive_index_at_589_nm": 1.86, "refractive_index_at_589_nm_by_polarisation": {"at 32° from a": 1.72, "at 25° from c": 1.85, "at 43° from b": 2.01}, "birefringence_at_long_wavelengths": 0.254, "birefringence_at_589_nm": 0.287, "abbe_number": 21, "onset_of_direct_absorption_at_1_per_μm_eV": 4.25, "onset_above_band_gap_eV": 0.02, "onset_of_direct_absorption_at_10_per_μm_eV": 4.36, "direct_absorption_at_589_nm_per_μm": 0, "efficiency_of_an_ideal_solar_cell_0.5_μm_thick_by_direct_absorption_percent": 0.0}, "structure": {"cell": {"a": 8.025, "b": 9.449, "c": 9.973, "alpha": 77.75, "beta": 77.6, "gamma": 78.43}, "sites": [["C", "2i", 0.0285, 0.2857, 0.397], ["C", "2i", 0.0798, 0.5702, 0.6328], ["C", "2i", 0.0983, 0.1752, 0.3223], ["C", "2i", 0.1745, 0.1136, 0.534], ["C", "2i", 0.1944, 0.0606, 0.4099], ["C", "2i", 0.2284, 0.108, 0.7748], ["C", "2i", 0.2478, 0.041, 0.6485], ["C", "2i", 0.2469, 0.3847, 0.9651], ["C", "2i", 0.2681, 0.2477, 0.0499], ["C", "2i", 0.2869, 0.5838, 0.2023], ["C", "2i", 0.2932, 0.9231, 0.3969], ["C", "2i", 0.3462, 0.9038, 0.6338], ["C", "2i", 0.3674, 0.8489, 0.5108], ["C", "2i", 0.391, 0.4398, 0.8835], ["C", "2i", 0.4247, 0.7772, 0.0258], ["C", "2i", 0.4324, 0.166, 0.0552], ["C", "2i", 0.4434, 0.6404, 0.1135], ["H", "2i", 0.0123, 0.4821, 0.6289], ["H", "2i", 0.1106, 0.1885, 0.7864], ["H", "2i", 0.1147, 0.5542, 0.7349], ["H", "2i", 0.1189, 0.4477, 0.9625], ["H", "2i", 0.1983, 0.5626, 0.5548], ["H", "2i", 0.1798, 0.6101, 0.145], ["H", "2i", 0.222, 0.0252, 0.8692], ["H", "2i", 0.2444, 0.6359, 0.2949], ["H", "2i", 0.3378, 0.1643, 0.7667], ["H", "2i", 0.3111, 0.877, 0.3033], ["H", "2i", 0.2962, 0.8395, 0.0228], ["H", "2i", 0.313, 0.4654, 0.2376], ["H", "2i", 0.3741, 0.5472, 0.818], ["H", "2i", 0.4072, 0.839, 0.719], ["H", "2i", 0.448, 0.0588, 0.1209], ["O", "2i", 0.0669, 0.7281, 0.8866], ["O", "2i", 0.073, 0.2496, 0.5257], ["O", "2i", 0.1103, 0.0211, 0.1384], ["S", "2i", 0.0857, 0.1738, 0.1505], ["Cl", "2i", 0.4967, 0.6781, 0.4997]], "relaxed_in": "r²SCAN+rVV10", "starting_structure": "a measured one from the Crystallography Open Database"}, "ground_state": {"method": "r²SCAN+rVV10", "program": "dft", "energy_above_hull_meV_per_atom": 207, "magnetic_order": "none"}, "notes_on_the_results": {"notes": ["Every transition is moved up by 0.73 eV, which makes the least direct gap 4.25 eV, as in HSE06. The band gap in HSE06 is 4.22 eV, and without phonons nothing is absorbed between the two.", "The transition across r²SCAN+rVV10's least direct gap, at a point near k = (0.26, 0.3, −0.12), is weak: its Kane energy 2|p|²/m is 0.09 eV, as a mean over polarisations. The first transition at that point whose mean Kane energy is 1 eV or more lies 0.51 eV higher.", "Some polarisation reaches 1 per μm at 4.25 eV, and at 4.58 eV all of them do, a spread of 0.33 eV. The first polarisation lies at 50° from a and the last at 20° from b, 87° apart.", "Up to 11 eV, the mean ε₂, smoothed by 0.1 eV, has 6 peaks, of which the lowest in energy and the most prominent are 3.4 at 4.8 eV, 3.2 at 5.1 eV, 4.1 at 5.5 eV and 3.8 at 5.9 eV.", "The remaining notes are on the crystal's structure and ground state.", "Its volume ends 5% smaller than in the measured structure from which it began. The calculation leaves out thermal and zero-point expansion."]}, "run_times": {"this_property": ["HSE06 single point with band energies (74 atoms, 8 k-points, bands at 7 k-points): 57 s on 32 vCPUs (Intel Xeon).", "r²SCAN+rVV10 single point with independent-particle optics (74 atoms, 30 k-points, 289 bands, k·p interpolation between the k-points): 97 s on 16 vCPUs (Intel Xeon).", "r²SCAN+rVV10 single point with independent-particle optics (74 atoms, 30 k-points, 1 k-point for the optics, 110 empty bands): 50 s on 16 vCPUs (Intel Xeon).", "Together these used 70 vCPU-minutes."]}}